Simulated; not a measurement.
{"formula": "Be2As2O7", "space_group": "C2/c", "property": "spin–orbit splittings at the band edges", "method": {"name": "r²SCAN with spin–orbit coupling", "program": "dft", "known_error": "In our tests on 11 semiconductors with no atom heavier than tellurium, r²SCAN's split-off energies were typically 5% under the measured ones (in Carrier and Wei, arXiv:cond-mat/0403409), while its gaps are usually too narrow, and its spin splittings have had only one test against measurement (Sakano et al., arXiv:1205.3005)."}, "notes": ["The bands, and so the gap, were made self-consistent with spin–orbit coupling, with no atom moved.", "The crystal has an inversion, which with time reversal keeps every level twofold, so no band's spins are split.", "Coordinates of k are in the reciprocal axes of the conventional cell.", "The remaining notes are on the crystal's structure and ground state.", "The gap in r²SCAN is typically 20 to 30% too narrow, by our tests."], "values": {"r²SCAN_gap_without_the_coupling_eV": 4.58, "r²SCAN_gap_with_the_coupling_eV": 4.58, "valence_top_at": "near k = (0, 1, 0.33)", "conduction_bottom_at": "Γ", "valence_spin_splitting_meV": 0, "valence_spin_splitting_coefficient_α_eV_Å": 0, "conduction_spin_splitting_meV": 0, "conduction_spin_splitting_coefficient_α_eV_Å": 0}, "structure": {"cell": {"a": 7.019, "b": 7.908, "c": 9.22, "beta": 110.36}, "sites": [["Be", "8f", 0.1344, 0.144, 0.439], ["As", "8f", 0.2322, 0.195, 0.7937], ["O", "4e", 0, 0.6999, 0.25], ["O", "8f", 0.0983, 0.177, 0.0864], ["O", "8f", 0.2181, 0.0066, 0.8643], ["O", "8f", 0.2238, 0.3194, 0.3764]], "relaxed_in": "r²SCAN", "starting_structure": "a calculated one from the Alexandria database"}, "ground_state": {"method": "r²SCAN", "program": "dft", "energy_above_hull_meV_per_atom": 41, "magnetic_order": "none"}, "notes_on_the_results": {"notes": ["Without the coupling, neither edge is a threefold level that lies clear of the other bands, so no split-off energy is given."]}, "run_times": {"this_property": ["r²SCAN+SOC single point with band energies (22 atoms, 45 k-points, with a search for the band edges over many further k-points): 23 s on 16 vCPUs (Intel Xeon)."]}}